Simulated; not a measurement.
{"formula": "La4Pd12Au", "space_group": "Im-3m", "property": "orbital make-up of the electronic states", "method": {"name": "r²SCAN, with Löwdin's projections of the states", "program": "our DFT code", "known_error": "In our tests on 61 crystals, our DFT code and VASP agreed within 0.05 eV on a centre and 1 point on a share nine times in ten, but another choice of orbitals often changes a share by 10 to 60% of itself, and typically moves a centre by 0.1 eV, or by 0.3 for an early metal's d and 0.7 for a metal's p."}, "notes": ["Our DFT code projects the states on free atoms' orbitals, made orthogonal by Löwdin's method, and our own script averages over energy, so counts and shares are approximate.", "A shell's centre is the mean energy of the middle 80% of its filled states, over all its element's atoms, and its marks are the means around their 10% and 90% points. Its count includes its share of the bonds, so a formally empty shell has one too.", "Energies are from the Fermi level, and states are counted down to −12 eV, or −17 for La 5d. A shell may have gaps between its marks, so its centre is a mean and needn't be a level. Weight in a distant band can pull a mark far out, and the centre too.", "Densities of states are of both spins, and are converged to about 5%, except beside narrow peaks and in dips. Those at the Fermi level are averaged over about 0.1 eV, so beside a steep edge they take in its tail.", "The d shell of La is wide enough to take in part of the neighbours' states, so its weight in the filled states and at the Fermi level can be too high.", "The f shell of La is empty in the free atom, so its count is mixed in from other states, and its weight in the filled states and at the Fermi level depends much on the projection.", "These states are calculated without spin–orbit coupling, which would split Au 5d."], "caution": "Some of these results are doubtful; see the notes after them.", "structure": {"cell": {"a": 8.662}, "sites": [["La", "8c", 0.25, 0.25, 0.25], ["Pd", "12d", 0.25, 0, 0.5], ["Pd", "12e", 0.3048, 0, 0], ["Au", "2a", 0, 0, 0]], "relaxed_in": "r²SCAN", "starting_structure": "a calculated one from the Alexandria database"}, "values": {"filled_shells": {"La 5d": {"electrons_per_atom": 2.0, "centre_eV": -3.07, "lower_mark_eV": -4.8, "upper_mark_eV": -0.8}, "La 4f": {"electrons_per_atom": 0.2, "centre_eV": -2.55, "lower_mark_eV": -4.2, "upper_mark_eV": -1.0}, "Pd 4d": {"electrons_per_atom": 9.3, "centre_eV": -2.94, "lower_mark_eV": -4.5, "upper_mark_eV": -1.4}, "Au 5d": {"electrons_per_atom": 9.6, "centre_eV": -4.56, "lower_mark_eV": -5.5, "upper_mark_eV": -1.8}}, "states_at_the_fermi_level_per_eV_per_atom": 0.25, "mean_states_per_eV_per_atom_in_ranges_from_the_fermi_level": {"−1.5 to 0 eV": 0.7, "−0.3 to 0 eV": 0.21, "0 to 0.3 eV": 0.2, "0 to 1.5 eV": 0.45}, "shares_at_the_fermi_level_percent": {"La 5d": 26, "Pd 4d": 23, "Au 5d": 4, "La 4f": 3, "the rest": 45}, "states_at_the_fermi_level_per_eV_per_atom_of_its_element": {"La 5d": 0.27, "La 4f": 0.027, "Pd 4d": 0.081, "Au 5d": 0.15}}, "ground_state": {"method": "r²SCAN", "program": "our DFT code", "energy_above_hull_meV_per_atom": 0, "magnetic_order": "none"}, "notes_on_the_results": {"notes": ["Within 1.5 eV of the Fermi level the density of states, per eV and atom and averaged over about 0.1 eV, is highest (2.39) at the lower end of that range. Within 1.5 eV of the Fermi level it is lowest (0.100) at +0.30 eV.", "The rest of the states lies in shells that aren't named, such as most elements' outer s, or in no orbital, as between the atoms. At the Fermi level it is so large that the named shells are a poor description. Most metals' empty p shells aren't projected on, so their neighbours' counts and shares take in part of that weight."]}, "run_times": {"this_property": ["Our DFT code, r²SCAN single point with density of states (17 atoms, 6×6×6 k-mesh, 11×11×11 k-mesh for the density of states): 26 s on 16 vCPUs (AMD EPYC)."]}}